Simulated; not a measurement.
{"material": "ZrO2 with Se on 3.12% of the anion sites, stress-free", "series": ["Fluorite oxides with 2 Se on anion sites, in a cell of 32 formula units, stress-free: the host changes", "ZrO2 with n Se on anion sites, in a cell of 32 formula units, stress-free: the number n changes"], "method": "Plane-wave PAW DFT in our DFT code, with static nuclei, in a neutral periodic cell of 32 formula units, Zr32O62Se2. Structures were searched with the learned potential PET-MAD, which also proposed the steps, and relaxed on r²SCAN+rVV10's forces at the k-point (¼, ¼, ¼). Values in r²SCAN, PBEsol and LDA are each relaxed again in that functional, on its own lattice, and HSE06's are single points on the r²SCAN+rVV10 structures. Energies, gaps and charges are taken on four k-points that include Γ, after a search for lower electronic states, which also tries spin in the main method, and in the others if the gap is narrow. A gap is between the last filled and the first empty level there, a defect's included. The smooth cutoff is centred at 570 eV, or 510 eV in HSE06. The cell's edges are free and its angles held, but for the monoclinic phase's own. The polar phase's long axis is a, its polar and spacer layers alternate along b, and its polar axis is c. Space groups are those of the pure oxides. Each phase was tested for a plateau by relaxing its atoms further, towards 0.001 eV/Å, and then its cell if they moved, and any fall of over 0.5 meV per formula unit was kept. Coordinations are Hoppe's effective ones, with their weighted bond lengths. PET-MAD tried each compensating vacancy or guest anion on each site in turn, separately in each stress-free phase. The search for the tetragonal phase leans against forms in which Hf and Zr lose their eighth bond, and of two searches for a sevenfold phase, one that keeps it whole is preferred to one that half collapses. Two cells' levels are lined up by the mean electrostatic potential at their O atoms. There is no vibrational, surface or interface energy.", "known_errors": ["The checks against measurements give mean differences, for r²SCAN+rVV10 unless another method is named. Our marks were set beforehand. A value's is in brackets, and changes between compositions or stresses have to be within 50% of their size, with 80% going the right way.", "The polar phase's lattice constants, against measured ones of HfO2 with Ce, Y or Zr and of ZrO2: 0.6% off on 16 values (mark 1%). This met our marks.", "The HSE06 gap, against a film of Hf0.5Zr0.5O2: 6% too high on 1 value (mark 10%). This met our marks.", "The tetragonal phase's energy over the monoclinic's at 0 K, against the heats of that change in hot HfO2 and ZrO2: 28% too high on 2 values (mark 30%); the change is 98% off. This missed our marks.", "Whether the dopants with which one lab found a high remanent polarisation (Y, La, Sr, Ba, Nd, Sm and Er) favour polar over monoclinic HfO2, at 6.25%, more than those with a low one (Al, Ga, In, Mg, Co and Ni): 42 of 42 pairs go the right way. This met our marks. The order within either group wasn't tested.", "Which way HfO2's phases move with more Y, Sr, Ba, Mg or Ce, against experiment: 5 of 6 go the right way. This met our marks. The wrong one is Mg's.", "Other dopants weren't checked, nor the effects of vacancies or strain.", "VASP's r²SCAN+rVV10 differs by 6% on 23 energies (of 36 meV per formula unit on average).", "In undoped crystals, on 33 energies (of 47 meV per formula unit on average), the differences from the RPA are 6% for r²SCAN+rVV10, 33% for r²SCAN, 13% for PBEsol, 35% for LDA and 50% for HSE06.", "A doped cell's stress-free phases are searched twice, the second time harder. So a lower form may remain.", "Another quasi-random arrangement of the dopants changed 84 energies between phases by 24% on average, and 28 meV per formula unit at most."], "doubts": ["Some of these results are doubtful; see the notes after them."], "energy_over_the_polar_phase_meV_per_formula_unit": {"monoclinic (P2₁/c)": {"r²SCAN+rVV10": -46.7, "r²SCAN": -59.3, "PBEsol": -59.8, "LDA": -50.2, "HSE06": -69.6, "methods_agree_on_the_sign": "yes"}, "antipolar orthorhombic (Pbca)": {"r²SCAN+rVV10": -18.2, "r²SCAN": -15.8, "PBEsol": -16.4, "LDA": -18.0, "HSE06": -15.0, "methods_agree_on_the_sign": "yes"}, "tetragonal (P4₂/nmc)": {"r²SCAN+rVV10": 25.5, "r²SCAN": 18.4, "PBEsol": 21.8, "LDA": 21.8, "HSE06": 15.7, "methods_agree_on_the_sign": "yes"}, "non-polar orthorhombic (Pbcn)": {"r²SCAN+rVV10": 67.4, "r²SCAN": 30.4, "PBEsol": 67.5, "HSE06": 6.1, "methods_agree_on_the_sign": "yes among these, but there is no value in LDA"}}, "lowest_of_these": {"r²SCAN+rVV10": "monoclinic", "r²SCAN": "monoclinic", "PBEsol": "monoclinic", "LDA": "monoclinic", "HSE06": "monoclinic"}, "changes": {"from": "ZrO2, stress-free", "the monoclinic (P2₁/c) phase's energy over the polar phase's, in meV per formula unit": {"r²SCAN+rVV10": -12.5, "r²SCAN": -8.9, "PBEsol": -7.1, "LDA": -10.7, "HSE06": -6.9, "methods_agree_on_the_sign": "yes"}, "the antipolar orthorhombic (Pbca) phase's energy over the polar phase's, in meV per formula unit": {"r²SCAN+rVV10": -4.4, "r²SCAN": -5.8, "PBEsol": -5.2, "LDA": -4.8, "HSE06": -7.6, "methods_agree_on_the_sign": "yes"}, "the tetragonal (P4₂/nmc) phase's energy over the polar phase's, in meV per formula unit": {"r²SCAN+rVV10": -1.3, "r²SCAN": -12.0, "PBEsol": -4.2, "LDA": 11.7, "HSE06": -16.0, "methods_agree_on_the_sign": "no"}, "the polar phase's gap, in eV": {"r²SCAN+rVV10": -2.05, "r²SCAN": -2.02, "PBEsol": -1.94, "LDA": -2.03, "HSE06": -2.42, "methods_agree_on_the_sign": "yes"}, "the polar phase's last filled and first empty levels, in eV": {"HSE06": [2.18, -0.23]}}, "phases": {"polar orthorhombic (Pca2₁)": {"search": "PET-MAD relaxed 171 starts, of which 171 kept this phase, and r²SCAN+rVV10 refined 9.", "r²SCAN+rVV10": {"a_b_c_A": [5.311, 5.105, 5.107], "volume_per_cation_site_A3": 34.61, "by_element": {"Zr": {"coordination": 6.5, "bond_A": 2.154, "bader_charge_e": 2.66}, "O": {"coordination": 3.4, "bond_A": 2.15, "bader_charge_e": -1.34}, "Se": {"coordination": 3.9, "bond_A": 2.617, "bader_charge_e": -1.02}}, "mean_anion_shifts_from_fluorite_A": {"tetragonal_along_a": 0.372, "polar_along_c": 0.346, "antipolar_along_c": 0.347}, "rms_shift_from_the_pure_phase_A": 0.17}, "r²SCAN": {"a_b_c_A": [5.324, 5.118, 5.124]}, "PBEsol": {"a_b_c_A": [5.294, 5.095, 5.093]}, "LDA": {"a_b_c_A": [5.253, 5.06, 5.049]}, "gap_eV": {"r²SCAN+rVV10": 2.35, "r²SCAN": 2.38, "PBEsol": 1.93, "LDA": 1.87, "HSE06": 3.1}, "lowest_sites_found": [{"what": "Se", "bonded_sites": ["Zr", "Zr", "Zr"]}, {"what": "Se", "bonded_sites": ["Zr", "Zr", "Zr"]}]}, "monoclinic (P2₁/c)": {"search": "PET-MAD relaxed 171 starts, of which 171 kept this phase, and r²SCAN+rVV10 refined 16.", "r²SCAN+rVV10": {"a_b_c_A": [5.251, 5.157, 5.3], "angles_deg": [90.0, 90.0, 98.6], "volume_per_cation_site_A3": 35.48, "by_element": {"Zr": {"coordination": 6.6, "bond_A": 2.153, "bader_charge_e": 2.66}, "O": {"coordination": 3.4, "bond_A": 2.15, "bader_charge_e": -1.34}, "Se": {"coordination": 3.6, "bond_A": 2.599, "bader_charge_e": -1.03}}}, "r²SCAN": {"a_b_c_A": [5.286, 5.181, 5.302], "angles_deg": [90.0, 90.0, 98.8]}, "PBEsol": {"a_b_c_A": [5.252, 5.152, 5.284], "angles_deg": [90.0, 90.0, 99.0]}, "LDA": {"a_b_c_A": [5.198, 5.109, 5.25], "angles_deg": [90.0, 90.0, 98.8]}, "gap_eV": {"r²SCAN+rVV10": 2.92, "r²SCAN": 2.87, "PBEsol": 2.4, "LDA": 2.39, "HSE06": 3.7}, "last_filled_and_first_empty_levels'_shifts_from_the_polar_phase_eV": {"HSE06": [-0.64, -0.04]}, "lowest_sites_found": [{"what": "Se", "bonded_sites": ["Zr", "Zr", "Zr"]}, {"what": "Se", "bonded_sites": ["Zr", "Zr", "Zr"]}]}, "antipolar orthorhombic (Pbca)": {"search": "PET-MAD relaxed 171 starts, of which 171 kept this phase, and r²SCAN+rVV10 refined 14.", "r²SCAN+rVV10": {"a_b_c_A": [5.305, 5.079, 5.114], "volume_per_cation_site_A3": 34.45, "by_element": {"Zr": {"coordination": 6.6, "bond_A": 2.156, "bader_charge_e": 2.66}, "O": {"coordination": 3.4, "bond_A": 2.153, "bader_charge_e": -1.34}, "Se": {"coordination": 3.9, "bond_A": 2.61, "bader_charge_e": -1.02}}}, "r²SCAN": {"a_b_c_A": [5.314, 5.093, 5.13]}, "PBEsol": {"a_b_c_A": [5.291, 5.068, 5.101]}, "LDA": {"a_b_c_A": [5.253, 5.032, 5.058]}, "gap_eV": {"r²SCAN+rVV10": 2.27, "r²SCAN": 2.28, "PBEsol": 1.84, "LDA": 1.77, "HSE06": 3.01}, "last_filled_and_first_empty_levels'_shifts_from_the_polar_phase_eV": {"HSE06": [0.01, -0.08]}, "lowest_sites_found": [{"what": "Se", "bonded_sites": ["Zr", "Zr", "Zr"]}, {"what": "Se", "bonded_sites": ["Zr", "Zr", "Zr"]}]}, "tetragonal (P4₂/nmc)": {"search": "PET-MAD relaxed 339 starts, of which 188 kept this phase, and r²SCAN+rVV10 refined 15.", "r²SCAN+rVV10": {"a_b_c_A": [5.296, 5.14, 5.152], "volume_per_cation_site_A3": 35.06, "by_element": {"Zr": {"coordination": 6.2, "bond_A": 2.143, "bader_charge_e": 2.66}, "O": {"coordination": 3.2, "bond_A": 2.143, "bader_charge_e": -1.34}, "Se": {"coordination": 3.9, "bond_A": 2.633, "bader_charge_e": -1.0}}, "rms_shift_from_the_pure_phase_A": 0.32, "share_of_Hf_and_Zr_with_eight_bonds_of_those_that_vacancies_allow": 0.5}, "r²SCAN": {"a_b_c_A": [5.331, 5.154, 5.167]}, "PBEsol": {"a_b_c_A": [5.277, 5.13, 5.145]}, "LDA": {"a_b_c_A": [5.204, 5.089, 5.103]}, "gap_eV": {"r²SCAN+rVV10": 2.63, "r²SCAN": 2.73, "PBEsol": 2.14, "LDA": 2.02, "HSE06": 3.38}, "last_filled_and_first_empty_levels'_shifts_from_the_polar_phase_eV": {"HSE06": [-0.18, 0.1]}, "lowest_sites_found": [{"what": "Se", "bonded_sites": ["Zr", "Zr", "Zr", "Zr"]}, {"what": "Se", "bonded_sites": ["Zr", "Zr", "Zr", "Zr"]}]}, "non-polar orthorhombic (Pbcn)": {"search": "PET-MAD relaxed 171 starts, of which 169 kept this phase, and r²SCAN+rVV10 refined 18.", "r²SCAN+rVV10": {"a_b_c_A": [5.648, 5.074, 5.223], "volume_per_cation_site_A3": 37.42, "by_element": {"Zr": {"coordination": 5.6, "bond_A": 2.105, "bader_charge_e": 2.67}, "O": {"coordination": 2.9, "bond_A": 2.103, "bader_charge_e": -1.34}, "Se": {"coordination": 3.9, "bond_A": 2.612, "bader_charge_e": -1.07}}}, "r²SCAN": {"a_b_c_A": [5.724, 5.056, 5.257]}, "PBEsol": {"a_b_c_A": [5.654, 5.055, 5.216]}, "gap_eV": {"r²SCAN+rVV10": 3.53, "r²SCAN": 3.54, "PBEsol": 3.03, "HSE06": 4.37}, "last_filled_and_first_empty_levels'_shifts_from_the_polar_phase_eV": {"HSE06": [-1.16, 0.11]}, "lowest_sites_found": [{"what": "Se", "bonded_sites": ["Zr", "Zr", "Zr"]}, {"what": "Se", "bonded_sites": ["Zr", "Zr", "Zr"]}]}}, "r²SCAN+rVV10_structure_of_the_polar_phase": {"cell_A": [[10.621, 0.0, 0.0], [0.0, 10.21, 0.0], [0.0, 0.0, 10.213]], "fractional_positions": {"Zr": "0.0140 0.0040 0.9971; 0.0164 0.0051 0.5060; 0.9754 0.2041 0.2553; 0.9811 0.2427 0.7497; 0.0120 0.5169 0.9822; 0.0173 0.5047 0.5014; 0.9769 0.7445 0.2482; 0.9821 0.7408 0.7446; 0.2374 0.0082 0.2524; 0.2331 0.0125 0.7463; 0.2597 0.2366 0.9879; 0.2695 0.2458 0.5000; 0.2391 0.5723 0.2516; 0.2315 0.5060 0.7428; 0.2678 0.7458 0.9902; 0.2675 0.7490 0.5101; 0.5137 0.0104 0.9980; 0.5156 0.0072 0.5045; 0.5042 0.2302 0.2555; 0.4841 0.2408 0.7502; 0.5141 0.5048 0.0024; 0.5169 0.5061 0.5040; 0.4931 0.7442 0.2557; 0.4854 0.7386 0.7520; 0.7311 0.0008 0.2503; 0.7343 0.0072 0.7538; 0.7650 0.2418 0.0017; 0.7663 0.2405 0.5071; 0.7375 0.5038 0.2498; 0.7325 0.5064 0.7506; 0.7611 0.7389 0.9978; 0.7642 0.7392 0.5007", "O": "0.1256 0.1383 0.1204; 0.1160 0.1383 0.3776; 0.1325 0.1490 0.6253; 0.1141 0.1428 0.8720; 0.1937 0.4281 0.4889; 0.0536 0.4205 0.7027; 0.1802 0.4111 0.9353; 0.1260 0.6656 0.1128; 0.1216 0.6685 0.3794; 0.1288 0.6490 0.6248; 0.1191 0.6485 0.8681; 0.0609 0.9154 0.1912; 0.1901 0.9181 0.4440; 0.0660 0.9120 0.6854; 0.1846 0.9141 0.9335; 0.3824 0.1027 0.1233; 0.3762 0.0973 0.3758; 0.3814 0.1050 0.6252; 0.3667 0.1022 0.8724; 0.4477 0.3289 0.4556; 0.3136 0.3313 0.6980; 0.4321 0.3358 0.9382; 0.3885 0.6168 0.1230; 0.3736 0.6125 0.3834; 0.3839 0.6058 0.6284; 0.3647 0.6027 0.8748; 0.3107 0.8320 0.1947; 0.4375 0.8384 0.4392; 0.3157 0.8392 0.6907; 0.4353 0.8392 0.9332; 0.6325 0.1370 0.1253; 0.6242 0.1375 0.3817; 0.6328 0.1409 0.6298; 0.6154 0.1453 0.8777; 0.5660 0.4075 0.1847; 0.6884 0.4087 0.4346; 0.5640 0.4121 0.6889; 0.6832 0.4114 0.9369; 0.6336 0.6413 0.1277; 0.6175 0.6375 0.3760; 0.6330 0.6421 0.6269; 0.6147 0.6418 0.8773; 0.5628 0.9102 0.1806; 0.6792 0.9021 0.4267; 0.5662 0.9078 0.6849; 0.6831 0.9114 0.9332; 0.8755 0.0911 0.1232; 0.8642 0.0956 0.3797; 0.8821 0.1019 0.6296; 0.8666 0.1070 0.8775; 0.8040 0.3200 0.1905; 0.9374 0.3240 0.4632; 0.8078 0.3336 0.6931; 0.9310 0.3407 0.9377; 0.8757 0.6118 0.1133; 0.8614 0.6124 0.3745; 0.8812 0.6029 0.6224; 0.8647 0.6079 0.8686; 0.8114 0.8360 0.1820; 0.9324 0.8407 0.4344; 0.8153 0.8393 0.6814; 0.9325 0.8371 0.9308", "Se": "0.0329 0.4401 0.2302; 0.2906 0.3344 0.2252"}}, "notes_on_the_results": {"doubts": ["The cell that is listed as tetragonal is so only on average. It has distorted with the cell's own period, and only 50% of the Hf and Zr that could have eight bonds keep them. An undistorted tetragonal phase would lie higher.", "In LDA, the Pbcn phase relaxed to a structure nearer to the tetragonal phase. It ended 0.38 Å rms from the pure tetragonal phase, with 4 atoms over 0.7 Å from its sites, and 20% of the way to the antipolar phase."]}, "run_times": ["one phase's search with PET-MAD, and its r²SCAN+rVV10 relaxations in our DFT code, 10 runs (96 atoms): 862 to 5,481 s each on 8 vCPUs (AMD EPYC, AMD EPYC 9755, Intel Xeon).", "tighter r²SCAN+rVV10 relaxations of the phases in our DFT code, 5 runs (96 atoms): 53 to 93 s each on 8 vCPUs (AMD EPYC 9755).", "r²SCAN+rVV10 single points in our DFT code, with a search for lower electronic states and Bader charges (96 atoms): 1,925 s on 8 vCPUs (AMD EPYC 9755).", "the phases, bands and saddle relaxed again in r²SCAN, in our DFT code, with steps from PET-MAD (96 atoms): 4,046 s on 8 vCPUs (AMD EPYC 9755).", "tighter r²SCAN relaxations of the phases in our DFT code (96 atoms): 455 s on 8 vCPUs (Intel Xeon Platinum 8488C).", "r²SCAN single points in our DFT code, with a search for lower electronic states (96 atoms): 811 s on 8 vCPUs (AMD EPYC 9755).", "the phases, bands and saddle relaxed again in PBEsol, in our DFT code, with steps from PET-MAD (96 atoms): 3,925 s on 8 vCPUs (AMD EPYC 9755).", "tighter PBEsol relaxations of the phases in our DFT code (96 atoms): 243 s on 8 vCPUs (AMD EPYC 9755).", "PBEsol single points in our DFT code, with a search for lower electronic states (96 atoms): 250 s on 8 vCPUs (AMD EPYC 9755).", "the phases, bands and saddle relaxed again in LDA, in our DFT code, with steps from PET-MAD (96 atoms): 9,443 s on 8 vCPUs (AMD EPYC 9755).", "tighter LDA relaxations of the phases in our DFT code (96 atoms): 159 s on 8 vCPUs (AMD EPYC 9755).", "LDA single points in our DFT code, with a search for lower electronic states (96 atoms): 172 s on 8 vCPUs (Intel Xeon 6975P-C).", "HSE06 single points in our DFT code, with a search for lower electronic states (96 atoms): 69 s on one H100."]}